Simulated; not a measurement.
{"formula": "KSnBr3", "space_group": "Cmcm", "property": "Mössbauer parameters", "of": {"nucleus": "119Sn"}, "method": {"name": "r²SCAN+rVV10", "program": "dft", "known_error": "In our tests its isomer shifts missed 27 measured ones by 0.12 mm/s on average, and its splittings were typically a quarter off, and too large for tin(II)."}, "notes": ["The parameters are for atoms at rest. Velocities are for the γ ray of 23.87 keV. The splitting has the sign of eQVzz, for the excited level's tabulated quadrupole moment Q of −132 mb (Stone, IAEA, INDC(NDS)-0833, 2021).", "The isomer shift is against CaSnO₃ or SnO₂, from the density at the nucleus by a straight line that is fitted to the measured shifts of 27 sites. How well it ranks similar crystals hasn't been tested.", "Spin–orbit coupling is left out, which can move the gradients at and beside Sn. In our tests it moved some heavy elements' by next to nothing, and Bi's in Bi₂Se₃ by over half.", "The remaining notes are on the crystal's structure and ground state.", "The gap of a halide in r²SCAN+rVV10 is typically 25 to 35% too narrow, by our tests.", "With spin–orbit coupling a gap in r²SCAN+rVV10 is usually too narrow, so it needn't be nearer the real one than the gap without."], "caution": "The crystal's structure or ground state is in some doubt; see the notes after the results.", "structure": {"cell": {"a": 4.316, "b": 13.951, "c": 10.934}, "sites": [["K", "4c", 0, 0.2495, 0.25], ["Sn", "4a", 0, 0, 0], ["Br", "4c", 0, 0.9239, 0.25], ["Br", "8f", 0, 0.358, 0.5571]], "relaxed_in": "r²SCAN+rVV10", "starting_structure": "a calculated one from the Open Quantum Materials Database"}, "values": {"sites": {"Sn": {"isomer_shift_mm_per_s": 4.23, "quadrupole_splitting_mm_per_s": 0.19, "Vzz_1e21_V_per_m2": -2.15, "asymmetry": 0.59, "Vzz_axis": "towards a neighbouring Br"}}}, "ground_state": {"method": "r²SCAN+rVV10", "program": "dft", "energy_above_hull_meV_per_atom": 15, "magnetic_order": "none"}, "notes_on_the_results": {"notes": ["By Löwdin's projections, Sn's valence shell holds 1.96 s and 1.44 p electrons, of which the p orbital along the axis of Vzz holds 0.49 electrons, and the two across it 0.48 each on average. These counts move charge from anions to cations, so they compare only between sites with like neighbours, and to about 0.03 electron. In our tests an imbalance of under 0.2 electron followed the gradient poorly. In a few test crystals an s electron was worth about +3.6 mm/s of shift, and a p electron −0.4.", "The remaining notes are on the crystal's structure and ground state.", "Another structure of this formula, one from the Materials Project in space group Pnma, lies 11 meV per atom below the crystal."]}, "run_times": {"this_property": ["r²SCAN+rVV10 single point with electric field gradients (10 atoms, 144 k-points): 16 s on 4 vCPUs (Intel Xeon).", "r²SCAN+rVV10 single point (10 atoms, 144 k-points): 22 s on 4 vCPUs (Intel Xeon).", "Together these used 2.5 vCPU-minutes."]}}